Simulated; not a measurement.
{"formula": "SrHfSiO5", "space_group": "C2/c", "property": "refractive index and optical absorption", "method": {"name": "r²SCAN by independent particles, moved to HSE06's gap, without excitons, local fields, phonons or spin–orbit coupling", "program": "dft", "known_error": "In our tests on 54 crystals with direct gaps over 1.2 eV, it missed the refractive index measured below the gap by 3% on average, while Abbe numbers were about a quarter too high, and absorption near the edge was often only half the measured."}, "notes": ["The onsets share the error of HSE06's gap. In our tests on 19 crystals other than halides to which it gave over 6 eV, HSE06 missed the measured gap, mostly an edge of absorption, by 0.65 eV on average, and was usually too narrow.", "The remaining notes are on the crystal's structure and ground state.", "The gap in r²SCAN is typically 20 to 30% too narrow, by our tests."], "values": {"refractive_index_at_long_wavelengths": 1.78, "electronic_permittivity": 3.18, "refractive_index_at_589_nm": 1.8, "refractive_index_at_589_nm_by_polarisation": {"nearly perpendicular to the bc plane": 1.77, "along b": 1.81, "at 7° from c": 1.83}, "birefringence_at_long_wavelengths": 0.061, "birefringence_at_589_nm": 0.065, "abbe_number": 55, "onset_of_direct_absorption_at_1_per_μm_eV": 6.83, "onset_above_band_gap_eV": 0.36, "onset_of_direct_absorption_at_10_per_μm_eV": 7.17, "direct_absorption_at_589_nm_per_μm": 0, "efficiency_of_an_ideal_solar_cell_0.5_μm_thick_by_direct_absorption_percent": 0.0}, "structure": {"cell": {"a": 6.871, "b": 9.138, "c": 7.437, "beta": 113.7}, "sites": [["Sr", "4e", 0, 0.334, 0.25], ["Hf", "4a", 0, 0, 0], ["Si", "4e", 0, 0.6833, 0.25], ["O", "4e", 0, 0.0766, 0.25], ["O", "8f", 0.0956, 0.2129, 0.6234], ["O", "8f", 0.1809, 0.4265, 0.9016]], "relaxed_in": "r²SCAN", "starting_structure": "a calculated one from the Alexandria database"}, "ground_state": {"method": "r²SCAN", "program": "dft", "energy_above_hull_meV_per_atom": 8, "magnetic_order": "none"}, "notes_on_the_results": {"notes": ["Every transition is moved up by 1.14 eV, which makes the least direct gap 6.52 eV, as in HSE06. The band gap in HSE06 is 6.47 eV, and without phonons nothing is absorbed between the two.", "The transition across r²SCAN's least direct gap, at Γ, is weak: its Kane energy 2|p|²/m is 0.11 eV, as a mean over polarisations. The first transition at that point whose mean Kane energy is 1 eV or more lies 0.32 eV higher.", "Direct absorption that is under 1 per μm, but can still matter in a thick piece, begins at the least direct gap of 6.52 eV.", "Some polarisation reaches 1 per μm at 6.79 eV, and at 7.00 eV all of them do, a spread of 0.21 eV. The first polarisation lies at 49° from a and the last along b, 90° apart.", "Up to 14 eV, the mean ε₂, smoothed, has peaks of 4.2 at 8.0 eV and 3.3 at 11.5 eV."]}, "run_times": {"this_property": ["HSE06 single point with band energies (16 atoms, 24 k-points, bands at 4 k-points): 18 s on 16 vCPUs (AMD EPYC).", "r²SCAN single point with independent-particle optics, 2 runs (16 atoms, 84 k-points): 13 s (1 k-point for the optics, 50 empty bands) and 3.5 min (67 empty bands) on 4 vCPUs (AMD EPYC).", "Together these used 20 vCPU-minutes."]}}